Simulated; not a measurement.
{"formula": "K2WO4", "space_group": "C2/m", "property": "Seebeck coefficient against doping and temperature", "of": {"carriers": "electrons"}, "method": {"name": "Boltzmann equation at a constant relaxation time, on r²SCAN's bands with spin–orbit coupling", "program": "The DFT code and BoltzTraP2 26.3.1", "known_error": "In our only tests with gaps over 1 eV in r²SCAN, on three oxides and TiCoSb, whose gaps reach 2.2 eV, it fell short of all 14 measured coefficients, typically by a third."}, "notes": ["BoltzTraP2 interpolated the bands from 106 k-points that symmetry leaves distinct, and misses further points near the edges by about 1 meV.", "Each mass is that of one parabolic band with as many electrons and the same conductivity or Seebeck coefficient.", "The values without an axis are for grains of all orientations side by side. In so low a symmetry the axes are the conductivity's principal ones, which are found anew at each doping and temperature.", "While one sign of carrier conducts, the coefficient depends on how the relaxation time changes with energy, and not on its length. The second set of values has scattering in proportion to the density of states, which in doped crystals missed measurements by more, nearly always falling short, and sometimes had the wrong sign.", "The highest power factor is sought among the dopings of 10¹⁷ to 10²¹ per cm³ that give the coefficient the carriers' own sign, and leave the Fermi level within 0.5 eV of the gap.", "Doping only moves the Fermi level in the static crystal's bands, which is crude at 10²¹ per cm³. Phonon drag and polarons are left out, and whether the crystal can be so doped or so heated isn't calculated.", "The remaining notes are on the crystal's structure and ground state.", "In a wide-gap oxide of Ti, V, Nb, Ta, Mo or W, the gap in r²SCAN is typically 0 to 15% below the measured edge of absorption, by our tests."], "structure": {"cell": {"a": 12.377, "b": 6.088, "c": 7.536, "beta": 115.78}, "sites": [["K", "4i", 0.0084, 0, 0.2337], ["K", "4i", 0.3448, 0, 0.2528], ["W", "4i", 0.3244, 0, 0.774], ["O", "4i", 0.1674, 0, 0.6158], ["O", "4i", 0.4125, 0, 0.6394], ["O", "8j", 0.1424, 0.2615, 0.0749]], "relaxed_in": "r²SCAN", "starting_structure": "a measured one from the Crystallography Open Database"}, "values": {"net_doping_per_cm3": [1e+18, 1e+19, 1e+20, 1e+21], "seebeck_coefficient_microvolt_per_K": {"300 K": [-430, -238, -83, -31], "600 K": [-534, -339, -165, -66], "900 K": [-625, -428, -242, -106]}, "seebeck_coefficient_with_scattering_by_density_of_states_microvolt_per_K": {"300 K": [-377, -188, -32, 30], "600 K": [-464, -267, -83, 46], "900 K": [-538, -341, -150, 10]}, "seebeck_coefficient_by_axis_microvolt_per_K": {"best conducting": {"300 K": [-435, -243, -89, -31], "600 K": [-544, -348, -174, -66], "900 K": [-632, -435, -248, -105]}, "second": {"300 K": [-431, -239, -92, -33], "600 K": [-546, -350, -179, -72], "900 K": [-638, -441, -255, -112]}, "third": {"300 K": [-422, -228, -58, -15], "600 K": [-502, -304, -118, -40], "900 K": [-583, -386, -199, -91]}}, "conductivity_over_relaxation_time_1e18_per_ohm_m_s": {"300 K": [0.045, 0.45, 4.0, 16], "600 K": [0.036, 0.35, 3.0, 13], "900 K": [0.021, 0.21, 1.8, 9.7]}, "conductivity_over_relaxation_time_by_axis_1e18_per_ohm_m_s": {"best conducting": {"300 K": [0.053, 0.53, 5.0, 23], "600 K": [0.044, 0.44, 3.9, 18], "900 K": [0.027, 0.27, 2.4, 13]}, "second": {"300 K": [0.045, 0.45, 4.2, 21], "600 K": [0.038, 0.37, 3.3, 17], "900 K": [0.023, 0.23, 2.1, 12]}, "third": {"300 K": [0.037, 0.36, 2.8, 2.8], "600 K": [0.025, 0.25, 1.8, 3.6], "900 K": [0.012, 0.12, 0.99, 3.5]}}, "fermi_level_above_the_conduction_band_bottom_eV": {"300 K": [-0.06, 0.0, 0.12, 0.3], "600 K": [-0.19, -0.07, 0.07, 0.26], "900 K": [-0.38, -0.2, -0.01, 0.2]}, "conductivity_mass_in_electron_masses": {"300 K": [0.63, 0.63, 0.7, 1.8], "600 K": [0.79, 0.8, 0.94, 2.2], "900 K": [1.4, 1.4, 1.5, 2.9]}, "seebeck_mass_in_electron_masses": {"300 K": [0.61, 0.61, 0.63, 1.0], "600 K": [0.69, 0.69, 0.75, 1.1], "900 K": [0.92, 0.93, 0.98, 1.3]}, "highest_power_factor_over_relaxation_time_1e10_W_per_m_K2_s": {"300 K": 3.2, "600 K": 8.3, "900 K": 13}, "doping_at_that_power_factor_per_cm3": {"300 K": 4e+19, "600 K": 2e+20, "900 K": 3e+20}, "seebeck_coefficient_at_that_power_factor_microvolt_per_K": {"300 K": -138, "600 K": -140, "900 K": -161}, "gap_of_these_bands_eV": 5.24}, "ground_state": {"method": "r²SCAN", "program": "dft", "energy_above_hull_meV_per_atom": 0, "magnetic_order": "none"}, "notes_on_the_results": {"notes": ["The bands have a gap of 5.24 eV, against a gap of 5.24 eV without spin–orbit coupling.", "Within 0.3 eV of their bottom, the conduction bands have minima at Γ (one valley)."]}, "run_times": {"this_property": ["r²SCAN+SOC single point with band energies, 3 runs (14 atoms, 36 k-points): from 8 s (bands at 22 k-points) to 15 s (bands at 69 k-points) on 16 vCPUs (AMD EPYC), summing to 36 s.", "BoltzTraP2, band interpolation and Boltzmann transport (14 atoms, 16 bands, 106 irreducible k-points): 9 s on 4 vCPUs (AMD EPYC).", "BoltzTraP2, band interpolation and search for valleys (14 atoms, 16 bands, 106 irreducible k-points): 4 s on 4 vCPUs (AMD EPYC).", "Together these used 10 vCPU-minutes."]}}